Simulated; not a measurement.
{"formula": "LiMnI3", "space_group": "C2/m", "property": "magnetic ground state among collinear orders", "method": {"name": "r²SCAN+U+rVV10 (U = 1.7 eV on Mn)", "program": "dft", "known_error": "On oxides and halides with a U in our tests, it told rightly whether a magnet has a net moment or is an antiferromagnet in 158 of 184, missed measured ordered moments by 0.3 μB on average, and gave an order to 10 of 11 that really have none. Its competing phases and elements may have used any of our builds. Put on one zero, their energies agreed within 0.13 meV per atom in nine of ten, but about one magnetic run in fifty ended in another state."}, "notes": ["The moments are spins alone, and a site's is that within a sphere whose radius is about 0.4 of its atom's shortest bond.", "The values with spin–orbit coupling rest on a further run, with no atom moved and the spins started along c. All the others leave it out.", "In our tests on five chlorides and bromides, the gap in r²SCAN with a U was up to 1.5 eV too narrow.", "With spin–orbit coupling a gap in r²SCAN+U+rVV10 is usually too narrow, so it needn't be nearer the real one than the gap without."], "caution": "Some of these results are doubtful; see the notes after them.", "structure": {"cell": {"a": 14.365, "b": 4.244, "c": 11.708, "beta": 94.16}, "sites": [["Li", "4i", 0.1546, 0, 0.3985], ["Mn", "4i", 0.4267, 0, 0.2064], ["I", "4i", 0.1345, 0, 0.9226], ["I", "4i", 0.354, 0, 0.4166], ["I", "4i", 0.3853, 0, 0.7594]], "relaxed_in": "r²SCAN+U+rVV10 (U = 1.7 eV on Mn)", "starting_structure": "a calculated one from the Alexandria database"}, "values": {"magnetic_order": "antiferromagnetic", "kind_of_order_is_decided_in_this_method": true, "net_moment_μB_per_formula_unit": 0.0, "site_moments_μB": {"Mn": [4.5, -4.5]}, "with_spin_orbit": {"sizes_of_spin_moments_μB": {"Mn": 4.5}}, "without_it_on_the_same_k_points": {"sizes_of_spin_moments_μB": {"Mn": 4.5}}, "list_of_orders": [{"order": "the ground state's order (spins opposed in all of the Mn–Mn pairs at 4.26 Å, all at 5.41 Å, all at 7.05 Å and half at 7.08 Å)", "energy_meV_per_magnetic_atom": -18.8}, {"order": "spins opposed in all of the Mn–Mn pairs at 4.26 Å, none at 5.41 Å, all at 7.05 Å and half at 7.08 Å", "energy_meV_per_magnetic_atom": -18.5}, {"order": "spins opposed in all of the Mn–Mn pairs at 4.26 Å, all at 5.41 Å, none at 7.05 Å and half at 7.08 Å", "energy_meV_per_magnetic_atom": -18.0}, {"order": "spins opposed in all of the Mn–Mn pairs at 4.26 Å, none at 5.41 Å, none at 7.05 Å and half at 7.08 Å", "energy_meV_per_magnetic_atom": -17.9}, {"order": "parallel spins", "energy_meV_per_magnetic_atom": 0}]}, "ground_state": {"method": "r²SCAN+U+rVV10", "program": "dft", "energy_above_hull_meV_per_atom": 57}, "notes_on_the_results": {"notes": ["By their coarse meshes of k-points, the list's energies can be several meV off.", "Learned potentials relaxed some other structures of this formula and put them higher, and DFT didn't calculate them, so one may still be lower.", "Spins are opposed in all of the Mn–Mn pairs at 4.24 Å and in all at 5.41 Å.", "This is the lowest state found from 12 collinear starts. The list's distances and energies, per Mn, are from rougher runs with fewer k-points, on the structure relaxed from parallel spins. With the two compared states relaxed and with the full k-points, this state lies 19.2 meV per Mn below parallel spins. The list leaves out further states, from −1.1 up.", "The ground state's band edges weren't searched for again with spin–orbit coupling, so its gap with that may be too wide."]}}